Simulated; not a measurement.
{"formula": "YZr3Ir2", "space_group": "Pmc2_1", "property": "relaxed structure and formation energy", "method": {"name": "r²SCAN", "program": "dft", "known_error": "On alloys and other crystals with few anions or none in our tests, it missed measured formation enthalpies by 0.05 eV per atom and volumes by 1.5% on average. Its competing phases and elements may have used any of our builds. Put on one zero, their energies agreed within 0.13 meV per atom in nine of ten, but about one magnetic run in fifty ended in another state."}, "notes": ["A learned potential took the relaxation's first steps, and DFT finished it. No distortion of lower symmetry was looked for, except any that an order of spins or orbitals brings, so the crystal may be unstable against one.", "The values with spin–orbit coupling rest on a further run, with no atom moved. All the others leave it out.", "The hull is built from a list of measured and predicted phases of these elements, in the same method. Most of those were relaxed by a learned potential and then loosely by DFT, which in a few left the potential's cell as it was.", "In our tests the cohesive energies of 22 transition metals missed by 0.4 eV per atom on average, and a compound carries its elements' errors in proportion.", "The states at the Fermi level are averaged over about 0.1 eV.", "A label such as Zr1 counts that element's sites, in the structure's order.", "The formation energy is relative to hcp Y (ferromagnetic in r²SCAN, unlike the real metal; the moments lower that metal by about 40 meV per Y atom), ω-Zr (lower in r²SCAN than its usual form) and fcc Ir.", "Our list of phases has no other structure of this formula, so none was compared."], "values": {"formation_energy_eV_per_atom": -0.778, "energy_above_hull_meV_per_atom": 19, "cohesive_energy_eV_per_atom": 6.68, "band_gap_eV": 0.0, "states_at_fermi_level_per_eV_per_atom": 0.85, "unenhanced_sommerfeld_coefficient_mJ_per_K2_per_mol_of_atoms": 2.01, "density_g_per_cm3": 9.67, "volume_Å3_per_atom": 21.38, "magnetic_order": "none", "formation_energy_with_spin_orbit_eV_per_atom": -0.782, "band_gap_with_spin_orbit_eV": 0.0, "states_at_fermi_level_with_spin_orbit_per_eV_per_atom": 0.79, "dimensions_of_bonding": 3, "is_polar": true, "nearest_neighbours_Å": {"Zr–Ir": 2.67, "Y–Ir": 2.79}, "neighbours": {"Y": "5 Ir (1 at 2.79, 2 at 3.03 and 2 at 3.43 Å), 8 Zr at 3.23 to 3.68 Å and 2 Y at 3.62 Å", "Zr1": "4 Ir (1 at 2.67 and 3 at 2.74 Å), 6 Zr (2 at 3.19, 2 at 3.32 and 2 at 3.35 Å) and 2 Y at 3.30 and 3.50 Å", "Zr2": "4 Ir (1 at 2.67, 2 at 2.75 and 1 at 2.94 Å), 4 Zr (1 at 3.22, 2 at 3.32 and 1 at 3.44 Å) and 4 Y (2 at 3.23 and 2 at 3.38 Å)", "Zr3": "5 Ir (1 at 2.67, 2 at 2.99 and 2 at 3.39 Å), 8 Zr at 3.19 to 3.64 Å and 2 Y at 3.68 Å", "Ir1": "8 Zr (6 at 2.67 to 2.99 and 2 at 3.39 Å) and 1 Y at 2.79 Å", "Ir2": "5 Zr (2 at 2.67, 2 at 2.74 and 1 at 2.94 Å) and 4 Y (2 at 3.03 and 2 at 3.43 Å)"}, "lowest_mixture_of_other_formulas": [{"formula": "Zr2Ir", "space_group": "Pnma", "share_of_atoms": 0.5, "formation_energy_eV_per_atom": -0.765, "structure_is_from": "Alexandria"}, {"formula": "YZrIr", "space_group": "Pnma", "share_of_atoms": 0.5, "formation_energy_eV_per_atom": -0.828, "structure_is_by_analogy": true}], "energy_above_that_mixture_meV_per_atom": 19}, "structure": {"cell": {"a": 4.561, "b": 8.225, "c": 6.841}, "sites": [["Y", "2a", 0, 0.0722, 0], ["Zr", "2a", 0, 0.3373, 0.363], ["Zr", "2b", 0.5, 0.1741, 0.6559], ["Zr", "2b", 0.5, 0.4238, 0.019], ["Ir", "2a", 0, 0.3421, 0.753], ["Ir", "2b", 0.5, 0.172, 0.2661]], "relaxed_in": "r²SCAN", "before_relaxation": {"source": "a calculated one from the Alexandria database", "space_group": "Pmc2_1", "cell": {"a": 4.541, "b": 8.281, "c": 6.884}, "sites": [["Y", "2a", 0, 0.0716, 0], ["Zr", "2a", 0, 0.3361, 0.3627], ["Zr", "2b", 0.5, 0.1755, 0.6587], ["Zr", "2b", 0.5, 0.4238, 0.0212], ["Ir", "2a", 0, 0.3446, 0.7543], ["Ir", "2b", 0.5, 0.1678, 0.2668]]}}, "notes_on_the_results": {"notes": ["The relaxed crystal is itself among the listed phases, one from Alexandria.", "No lower state came from starting with parallel or opposed spins."]}, "run_times": {"relaxation_and_ground_state": ["The learned potential PET-MAD, first guess at the structure, which DFT may not use (12 atoms): 12 s on 4 vCPUs (Intel Xeon).", "r²SCAN single point, 18 runs (12 atoms): from 26 s (144 k-points, spin-polarised, light settings) to 2.5 min (360 k-points) on 4 vCPUs, summing to 24 min.", "r²SCAN single point, 3 runs (12 atoms, 144 k-points, spin-polarised, light settings): 13 to 21 s each on 16 vCPUs (AMD EPYC), summing to 52 s.", "r²SCAN relaxation (12 atoms, 144 k-points, 8 steps): 74 s on 4 vCPUs (Intel Xeon 6975P-C).", "r²SCAN relaxation (12 atoms, 360 k-points, 5 steps): 23 s on 16 vCPUs (AMD EPYC).", "r²SCAN single point with band energies (12 atoms, 200 k-points, bands at 170 k-points): 2.0 min on 4 vCPUs (Intel Xeon Platinum 8124M).", "r²SCAN single point with density of states (12 atoms, 108 k-points, 864-point k-mesh for the density of states): 22 s on 16 vCPUs (Intel Xeon 6975P-C).", "r²SCAN+SOC single point with density of states (12 atoms, 108 k-points, 864-point k-mesh for the density of states): 59 s on 16 vCPUs (AMD EPYC).", "Together these used 2.5 vCPU-hours."]}}